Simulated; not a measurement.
{"formula": "C5H4Br13Cu5N", "space_group": "P-1", "property": "relaxed structure and formation energy", "method": {"name": "r²SCAN+rVV10", "program": "dft", "known_error": "On molecular and organic crystals with hydrogen in our tests, none with a Hubbard U, it put 14 formation energies 0.1 eV per atom below their measured enthalpies, and made volumes 5% too small, on average. Its competing phases and elements may have used any of our builds. Put on one zero, their energies agreed within 0.13 meV per atom in nine of ten, but about one magnetic run in fifty ended in another state."}, "notes": ["The hull is built from a list of measured and predicted phases of these elements, in the same method. Most of those were relaxed by a learned potential and then loosely by DFT, which in a few left the potential's cell as it was.", "In our tests the cohesive energies of 22 transition metals missed by 0.4 eV per atom on average, and a compound carries its elements' errors in proportion.", "An organic compound can lie far above the hull and still keep, since its bonds change only over high barriers.", "The groups are judged by their atoms' distances, and leave out bonds to metals.", "A label such as H1 counts that element's sites, in the structure's order.", "The formation energy is relative to N₂ molecules, H₂ molecules, fcc Cu, graphite and solid Br₂.", "Our list of phases has no other structure of this formula, so none was compared.", "r²SCAN binds monovalent Cu in halides too weakly against divalent Cu and the metal, by 0.3 to 0.5 eV for each Cu atom in our tests against measurement. So it makes the real CuCl, CuBr and CuI unstable, and halides with less Cu too stable.", "Without a U, the gap in r²SCAN+rVV10 of a compound with moments on an open d shell can be several times too narrow.", "r²SCAN+rVV10 can choose the wrong magnetic order, or give one to a crystal that really has none."], "caution": "Some of these results are doubtful; see the notes after them.", "values": {"formation_energy_eV_per_atom": -0.246, "energy_above_hull_meV_per_atom": 113, "cohesive_energy_eV_per_atom": 3.55, "band_gap_eV": 0.51, "gap_is_direct": false, "least_direct_gap_eV": 0.65, "density_g_per_cm3": 4.09, "volume_Å3_per_atom": 20.79, "magnetic_order": "ferrimagnetic", "kind_of_order_is_decided_in_this_method": false, "net_moment_μB_per_formula_unit": 1.0, "covalent_groups_of_non_metals_per_formula_unit": {"C5H4Br2N": 1}, "dimensions_of_bonding": 2, "is_polar": false, "nearest_neighbours_Å": {"N–H": 1.03, "H–C": 1.08, "C–C": 1.38, "C–Br": 1.87, "Cu–Br": 2.39}, "neighbours": {"N": "1 H at 1.03 Å and 2 C at 1.34 Å (C–N–C 124°)", "H1, H3 and H4": "1 C at 1.08 Å", "H2": "1 N at 1.03 Å, facing 1 Br at 2.39 Å (N–H···Br 144°)", "Cu1, Cu2 and Cu5": "6 Br (4 at 2.39 to 2.47 and 2 at 3.04 to 3.21 Å)", "Cu3": "6 Br (4 at 2.41 to 2.44, 1 at 2.91 and 1 at 3.37 Å) [CuBr₆ octahedron, uneven bonds, angles 81 to 99°]", "Cu4": "5 Br (4 at 2.40 to 2.46 and 1 at 2.81 Å) [CuBr₅ square pyramid]", "C1 and C3": "1 H at 1.08 Å, 1 N at 1.34 Å and 1 C at 1.38 Å (N–C–C 118 to 119°)", "C2 and C5": "2 C at 1.38 to 1.39 Å (120° apart) and 1 Br at 1.87 Å", "C4": "1 H at 1.08 Å and 2 C at 1.39 Å (C–C–C 119°)", "Br1, Br5, Br6 and Br10": "2 Cu at 2.39 to 2.44 Å (91 to 94° apart)", "Br2": "3 Cu (1 at 2.40, 1 at 2.81 and 1 at 2.91 Å)", "Br3": "1 Cu at 2.39 Å", "Br4 and Br8": "4 Cu (2 at 2.41 to 2.47 and 2 at 3.11 to 3.21 Å, the nearest two 92 to 93° apart)", "Br7 and Br11": "1 C at 1.87 Å", "Br9": "3 Cu (1 at 2.41, 1 at 2.46 and 1 at 3.04 Å, the nearest two 93° apart)", "Br12": "3 Cu (2 at 2.42 and 1 at 3.19 Å, the nearest two 92° apart)", "Br13": "3 Cu (1 at 2.41, 1 at 2.42 and 1 at 3.37 Å, the nearest two 94° apart)"}, "shortest_distances_of_other_pairs_Å": {"Cu–Cu": 3.44}, "lowest_mixture_of_other_formulas": [{"formula": "CuBr2", "space_group": "C2/m", "share_of_atoms": 0.536, "formation_energy_eV_per_atom": -0.422, "structure_is_from": "the Materials Project"}, {"formula": "NH4Br3", "space_group": "Pnma", "share_of_atoms": 0.286, "formation_energy_eV_per_atom": -0.467, "structure_is_by_analogy": true}, {"formula": "C", "share_of_atoms": 0.179}], "energy_above_that_mixture_meV_per_atom": 113}, "measured": ["Measured at 295 K: a = 9.810 Å, b = 10.008 Å, c = 12.825 Å, α = 103.15°, β = 97.03° and γ = 98.85° (Haddad et al., Crystal Growth & Design, 2003; COD 4505674). The relaxed volume is 2.6% smaller. In the measured cell, the relaxed fractional coordinates put every atom but H within 0.08 Å of its measured place, and every H within 0.23 Å. A measured place of H is often rough, above all where it was found with X-rays, which hardly see H and put it too near the atom that it is bonded to.", "Measured: volume 21.34 Å³/atom (295 K, diffraction)."], "structure": {"cell": {"a": 9.689, "b": 9.861, "c": 12.816, "alpha": 102.86, "beta": 96.84, "gamma": 98.96}, "sites": [["N", "2i", 0.1992, 0.4, 0.1398], ["H", "2i", 0.0604, 0.3603, 0.2455], ["H", "2i", 0.1187, 0.3708, 0.0742], ["H", "2i", 0.3389, 0.4409, 0.0361], ["H", "2i", 0.5037, 0.5108, 0.376], ["Cu", "2i", 0.0375, 0.8382, 0.2555], ["Cu", "2i", 0.1404, 0.88, 0.536], ["Cu", "2i", 0.2278, 0.9252, 0.8164], ["Cu", "2i", 0.3106, 0.9597, 0.0905], ["Cu", "2i", 0.4498, 0.9833, 0.3626], ["C", "2i", 0.1695, 0.396, 0.2386], ["C", "2i", 0.2797, 0.4362, 0.325], ["C", "2i", 0.3294, 0.4416, 0.1194], ["C", "2i", 0.4169, 0.4801, 0.3088], ["C", "2i", 0.441, 0.4826, 0.2045], ["Br", "2i", 0.025, 0.6904, 0.3846], ["Br", "2i", 0.046, 0.0049, 0.1448], ["Br", "2i", 0.0595, 0.3686, 0.8872], ["Br", "2i", 0.1473, 0.0341, 0.4141], ["Br", "2i", 0.1496, 0.7278, 0.659], ["Br", "2i", 0.2125, 0.7671, 0.9351], ["Br", "2i", 0.2421, 0.4277, 0.4634], ["Br", "2i", 0.256, 0.0751, 0.689], ["Br", "2i", 0.3303, 0.7962, 0.2084], ["Br", "2i", 0.3526, 0.1123, 0.9687], ["Br", "2i", 0.3754, 0.4594, 0.8214], ["Br", "2i", 0.443, 0.8246, 0.4821], ["Br", "2i", 0.4546, 0.1387, 0.2416]], "relaxed_in": "r²SCAN+rVV10", "before_relaxation": {"source": "a measured one from the Crystallography Open Database", "space_group": "P-1", "cell": {"a": 9.81, "b": 10.008, "c": 12.825, "alpha": 103.15, "beta": 97.03, "gamma": 98.85}, "sites": [["N", "2i", 0.2007, 0.397, 0.1383], ["H", "2i", 0.0799, 0.3617, 0.252], ["H", "2i", 0.1339, 0.3711, 0.0837], ["H", "2i", 0.3516, 0.4442, 0.0524], ["H", "2i", 0.4859, 0.5098, 0.3699], ["Cu", "2i", 0.0355, 0.8376, 0.255], ["Cu", "2i", 0.1403, 0.8803, 0.5373], ["Cu", "2i", 0.2272, 0.924, 0.8156], ["Cu", "2i", 0.3175, 0.9571, 0.09], ["Cu", "2i", 0.4462, 0.9838, 0.3621], ["C", "2i", 0.1702, 0.391, 0.2404], ["C", "2i", 0.2834, 0.432, 0.3237], ["C", "2i", 0.333, 0.442, 0.1216], ["C", "2i", 0.413, 0.48, 0.311], ["C", "2i", 0.437, 0.484, 0.2083], ["Br", "2i", 0.0264, 0.6946, 0.3854], ["Br", "2i", 0.044, 0.0002, 0.1451], ["Br", "2i", 0.0585, 0.3661, 0.8868], ["Br", "2i", 0.1475, 0.0308, 0.4146], ["Br", "2i", 0.1481, 0.7314, 0.659], ["Br", "2i", 0.2158, 0.7703, 0.9344], ["Br", "2i", 0.2417, 0.4288, 0.4625], ["Br", "2i", 0.2553, 0.0729, 0.6904], ["Br", "2i", 0.3333, 0.7983, 0.2079], ["Br", "2i", 0.3522, 0.1085, 0.969], ["Br", "2i", 0.3812, 0.4614, 0.82], ["Br", "2i", 0.4448, 0.8282, 0.4819], ["Br", "2i", 0.4521, 0.1366, 0.2427]]}}, "notes_on_the_results": {"notes": ["DFT reaches this structure both by itself and after a learned potential has taken the relaxation's first steps. No distortion of lower symmetry was looked for, except any that an order of spins or orbitals brings, so the crystal may be unstable against one.", "Through its 5 to 6 Br, each Cu shares edges with 3 to 6 Cu, and corners with 1 to 2 Cu (Cu–Br–Cu 97 to 175°). That count leaves out N and C.", "The strongest bonds, judged by their lengths, form layers and separate C₅H₄NBr₂ groups, and the shortest contact between those is H–Br at 2.39 Å. Between atoms other than H it is N–Br at 3.28 Å.", "The relaxed crystal is itself among the listed phases, and the Materials Project or the COD lists a sample in its space group.", "The magnetic order is undecided, since the lowest states are too close to rank with confidence.", "The gap depends on the order: in r²SCAN+rVV10 and on the same k-points, another state, with opposed spins and no net moment, has a gap that is 0.10 eV wider.", "The band gap runs from the top of the valence bands at the zone-boundary point k = (0.5, 0, 0) in the majority spin to the bottom of the conduction bands at the zone-boundary point k = (0, 0, 0.5) in the other. The least direct gap within one spin lies at the zone-boundary point k = (0.5, 0, 0). Here k is in the reciprocal axes of the conventional cell."]}, "run_times": {"relaxation_and_ground_state": ["The learned potential PET-MAD, first guess at the structure, which DFT may not use (56 atoms): 48 s on 4 vCPUs (AMD EPYC).", "r²SCAN+rVV10 single point, 63 runs: from 13 s (56 atoms, 12 k-points, spin-polarised, light settings) to 71 s (56 atoms, 48 k-points, spin-polarised) on 16 vCPUs, summing to 33 min.", "r²SCAN+rVV10 relaxation, 7 runs (spin-polarised): from 62 s (56 atoms, 40 k-points, 2 steps) to 3.7 min (112 atoms, 20 k-points, 2 steps) on 16 vCPUs (AMD EPYC), summing to 15 min.", "r²SCAN+rVV10 single point with band energies, 2 runs (56 atoms, 40 k-points, spin-polarised): 88 s (bands at 29 k-points) and 2.6 min (bands at 81 k-points) on 16 vCPUs (AMD EPYC).", "Together these used 14 vCPU-hours."]}}